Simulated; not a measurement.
{"formula": "MgCdTe2", "space_group": "R3m", "property": "point defect", "of": {"defect": "interstitial Te"}, "method": {"name": "r²SCAN+rVV10 supercell at one k-point, searched from several starting structures in PBEsol, corrected for its size, and set against HSE06's band edges", "program": "VASP 6.6.1, with our DFT code for the band edges and the permittivity, and pydefect 0.10.1 for the correction", "known_error": "This sort of defect wasn't checked systematically, but donors' levels deeper than 0.1 eV were 0.4 eV from measured ones on average, and anion vacancies' 0.6 eV; formation energies were 0.5 eV off for Schottky and Frenkel pairs, nearly all in halides, and a like calculation of neutral oxygen vacancies was 0.8 eV off."}, "notes": ["Charges from +2 to −2 were calculated, in a supercell of 48 atoms whose images lie 12.1 Å apart. There, at one mean-value k-point, away from Γ, VASP relaxed 16 defect structures with PBEsol, and then, with r²SCAN+rVV10, the best at each charge that the defect held. A relaxation stops, often at its first step in the second functional, once it is predicted to gain under 4 meV more in the first or 8 meV in the second, and that gain is counted. One that runs out of steps may have up to 50 meV left. The size correction (after Kumagai and Oba) uses a static permittivity of 8.6 to 8.7 by axis.", "Each charge's spin was chosen in PBEsol, at a k-point that splits degenerate levels, so a higher one may be the true one. Only its likeliest places were calculated, so a lower one may have been missed. Only the nearest neighbours are listed, so longer bonds may be left out.", "The remaining notes are on the crystal's structure and ground state.", "The gap in r²SCAN+rVV10 is typically 20 to 30% too narrow, by our tests.", "With spin–orbit coupling a gap in r²SCAN+rVV10 is usually too narrow, so it needn't be nearer the real one than the gap without."], "caution": "Some of these results are doubtful; see the notes after them.", "values": {"stable_charges": null, "transition_levels": null, "formation_energy_with_fermi_level_at_valence_band_top_eV": null, "formation_energy_with_fermi_level_in_mid_gap_eV": null}, "structure": {"cell": {"a": 4.585, "c": 22.399}, "sites": [["Mg", "3a", 0, 0, 0], ["Cd", "3a", 0, 0, 0.4986], ["Te", "3a", 0, 0, 0.3725], ["Te", "3a", 0, 0, 0.8755]], "relaxed_in": "r²SCAN+rVV10", "starting_structure": "a calculated one from the Alexandria database"}, "ground_state": {"method": "r²SCAN+rVV10", "program": "our DFT code", "energy_above_hull_meV_per_atom": 2, "magnetic_order": "none"}, "notes_on_the_results": {"notes": ["The band edges are HSE06's, by our DFT code, 2.2 eV apart. Aligned by the mean electrostatic potential, HSE06's valence-band top lies 0.25 eV below r²SCAN+rVV10's, and its conduction-band bottom 0.13 eV above r²SCAN+rVV10's, whose gap is 1.84 eV with the supercell's settings. These values leave out spin–orbit coupling, which narrows the ground state's gap by 0.26 eV. Unless it is said below, a deep level stays put while those edges move, so its depth changes by that edge's shift.", "The defect's levels aren't settled, since at a charge of −2 the whole cell rearranged. Started from the same rearrangement, the perfect supercell gains nothing that matters in PBEsol, so the rearrangement is the defect's own, and reaches too far for this cell.", "The study goes on without counting those runs of the defect, so none of the numbers below is settled. As the Fermi level rises through the gap, the defect's charge goes from +2 to 0. (+2/0) lies 0.19 eV above the valence-band top and 2.03 eV below the conduction-band bottom. It takes more than one electron at once, but there the charge +1 lies 0.00 eV higher, so near that a negative U isn't shown.", "At a charge of 0, it has 1 Te at 2.76 Å, 1 Cd at 2.77 Å and 2 Mg at 2.89 Å, and one Te atom has moved 1.4 Å away from it. At a charge of +2, it has 3 Te at 2.81 to 3.33 Å and 1 Mg at 2.87 Å, and one Mg atom has moved 1.9 Å away from it.", "Formation energy, not settled: 1.73 eV with the Fermi level in mid-gap (1.35 eV at the valence-band top and 1.73 eV at the conduction-band bottom), under the conditions of growth that favour the defect most, with a chemical potential, counted from the element at 0 K, of −0.09 eV for Te, in equilibrium with solid CdTe from the Materials Project and solid MgTe₂ from the Materials Project. Under the conditions that favour it least, it costs 0.95 eV more. These energies put the crystal 2 meV per atom above its competing phases of other formulas, which is within the functional's error, so it is taken as level with them, which narrows the chemical potentials' range or fixes them.", "At a charge of +2 the defect can capture an electron from the conduction-band bottom, which frees 2.03 eV. Its luminescence isn't settled, since its levels aren't, so these numbers are only for information. The atoms then rearrange, by 66.7 amu^½ Å in mass-weighted distance, and give 0.80 eV to phonons, so the emission peaks at 1.22 eV. Of that relaxation, 0.05 eV is the correction for the cell's size, mostly for the ions' polarisation beyond it. The motion and its forces are only those within the cell. An atom moves by 1.5 Å or more, so that distance is too long if a like site lies nearer. By the forces that set off that motion, the phonons' mean energy is 13 meV, and so the Huang–Rhys factor is 64. That makes the band 0.24 eV wide at half its height in the cold, and 0.48 eV at 300 K. The two states' parabolas cross 0.47 eV up, which is the classical barrier to capture without light. Any error in HSE06's gap passes into these energies. This capture is at the level (+2/+1), 0.19 eV above the valence-band top and 2.03 eV below the conduction-band bottom. That isn't among the levels above, since the state at a charge of +1 misses being stable by 0.00 eV where it comes nearest. In that state, with one unpaired electron and 52% of the atoms' spin on two Te, it has 1 Te at 2.71 Å, 1 Cd at 2.87 Å and 2 Mg at 2.96 Å, and one Te atom has moved 1.4 Å away from it.", "At a charge of −2 at least one starting structure didn't settle, or rearranged the whole cell, and is left out. That near the valence-band top, and at so high a charge, (+2/0) may not lie in the gap at all, given the error of the correction for the cell's size.", "These further numbers aren't settled. Another state at a charge of −2 isn't counted, since the whole cell rearranged. If it is counted, then by r²SCAN+rVV10's own states, at +2, +1, 0, −1 and −2, the uncounted state at a charge of −2 misses being stable by 0.21 eV."]}, "run_times": {"this_property": ["Our DFT code, r²SCAN single point, 2 runs (4 atoms): 4 s (64 k-points) and 8 s (256 k-points) on 4 vCPUs (AMD EPYC).", "Our DFT code, r²SCAN single point with band energies, 3 runs (4 atoms): from 4 s (196 k-points, bands at 4 k-points) to 11 s (64 k-points, bands at 68 k-points) on 4 vCPUs (AMD EPYC), summing to 20 s.", "Our DFT code, HSE06 single point (4 atoms, 64 k-points): 15 s on 16 vCPUs (AMD EPYC).", "Our DFT code, r²SCAN DFPT Γ-point phonons, permittivity and Born charges with their ground state (4 atoms, 108 k-points, 500-point k-mesh for the density and further k-points of its own for the field's response): 48 s on 4 vCPUs (AMD EPYC).", "pydefect, finite-size charge corrections, 18 runs: 2 to 3 s each on 4 vCPUs (AMD EPYC), summing to 42 s.", "Its runs, timed or not, include those on the perfect crystal, and any on an element, but not those behind its hull of competing phases."]}}